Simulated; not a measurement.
{"formula": "VWCr2", "space_group": "F-43m", "property": "Bader charges", "method": {"name": "r²SCAN, with Bader's analysis of the density", "program": "our DFT code", "known_error": "In our tests on over 100 crystals, our DFT code's and VASP's mean charges of an element differed by 0.01 e in the median, and by about 0.3 e at most, in perchlorates, where our DFT code's match a calculation with all the electrons."}, "notes": ["A Bader charge is not an oxidation state: in a salt it's usually smaller, and in an alloy it also counts how the atoms share the space.", "Our own script averages the atoms' charges, and gives any maximum of the density on a bond between two like atoms of a non-metal or metalloid to those atoms.", "Electrons between the atoms, as in an electride, count as an atom's unless the density has a maximum there.", "The values leave out spin–orbit coupling.", "The remaining notes are on the crystal's structure and ground state.", "r²SCAN puts the magnetic metals Cr, Fe and Co too low in energy beside many of their compounds, so one that has been made can seem unstable, most of all where that element is among its competing phases.", "r²SCAN can give a metal moments that are too large, or that the real one lacks, and can choose the wrong order."], "values": {"mean_charges_e": {"V": 0.64, "W": -0.91, "Cr": 0.14}, "mean_basin_volumes_Å3": {"V": 10.5, "W": 19.1, "Cr": 12.0}}, "structure": {"cell": {"a": 5.984}, "sites": [["V", "4a", 0, 0, 0], ["W", "4c", 0.25, 0.25, 0.25], ["Cr", "4b", 0.5, 0.5, 0.5], ["Cr", "4d", 0.75, 0.75, 0.75]], "relaxed_in": "r²SCAN", "starting_structure": "a calculated one from the Open Quantum Materials Database"}, "ground_state": {"method": "r²SCAN", "program": "our DFT code", "energy_above_hull_meV_per_atom": 141, "magnetic_order": "ferrimagnetic"}, "run_times": {"this_property": ["Our DFT code, r²SCAN single point with Bader charges (4 atoms, 16×16×16 k-mesh, spin-polarised): 33 s on 4 vCPUs (AMD EPYC)."]}}